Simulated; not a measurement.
{"formula": "URh6Si4", "space_group": "P-6m2", "property": "orbital make-up of the electronic states", "method": {"name": "r²SCAN, with Löwdin's projections of the states", "program": "our DFT code", "known_error": "In our tests on 61 crystals, our DFT code and VASP agreed within 0.05 eV on a centre and 1 point on a share nine times in ten, but another choice of orbitals often changes a share by 10 to 60% of itself, and typically moves a centre by 0.1 eV, or by 0.3 for an early metal's d and 0.7 for a metal's p."}, "notes": ["Our DFT code projects the states on free atoms' orbitals, made orthogonal by Löwdin's method, and our own script averages over energy, so counts and shares are approximate.", "A shell's centre is the mean energy of the middle 80% of its filled states, over all its element's atoms, and its marks are the means around their 10% and 90% points. Its count includes its share of the bonds, so a formally empty shell has one too.", "Energies are from the Fermi level, and states are counted down to −12 eV, or −17 for U 6d and Si 3p. A shell may have gaps between its marks, so its centre is a mean and needn't be a level. Weight in a distant band can pull a mark far out, and the centre too.", "In reality the 5f states of U are much changed by spin–orbit coupling and by correlation, which are left out, so their figures are only a rough guide.", "Densities of states are of both spins, and are converged to about 5%, except beside narrow peaks and in dips. Those at the Fermi level are averaged over about 0.1 eV, so beside a steep edge they take in its tail.", "The rest of the states lies in shells that aren't named, such as most elements' outer s, or in no orbital, as between the atoms. Most metals' empty p shells aren't projected on, so their neighbours' counts and shares take in part of that weight.", "The d shell of U is wide enough to take in part of the neighbours' states, so its weight in the filled states and at the Fermi level can be too high.", "The remaining notes are on the crystal's structure and ground state.", "A partly filled 5f shell has several states in r²SCAN, and a calculation can end in one that is up to 0.1 eV per atom above the lowest, with another gap and another ranking of the magnetic orders. In our tests, r²SCAN's volumes for metals with moments on uranium ran from 4% too small to 7% too large.", "DFT can miss strong correlation in the 5f bands of uranium, so the real states at the Fermi level may be quite different.", "r²SCAN can give a metal moments that are too large, or that the real one lacks, and can choose the wrong order."], "caution": "The crystal's structure or ground state is in some doubt; see the notes after the results.", "values": {"filled_shells": {"U 6d": {"electrons_per_atom": 2.7, "centre_eV": -3.54, "lower_mark_eV": -8.0, "upper_mark_eV": -0.8}, "U 5f": {"electrons_per_atom": 2.9, "centre_eV": -0.99, "lower_mark_eV": -2.9, "upper_mark_eV": -0.3}, "Rh 4d": {"electrons_per_atom": 8.3, "centre_eV": -3.24, "lower_mark_eV": -5.8, "upper_mark_eV": -1.3}, "Si 3p": {"electrons_per_atom": 2.6, "centre_eV": -4.52, "lower_mark_eV": -7.1, "upper_mark_eV": -1.5}}, "states_at_the_fermi_level_per_eV_per_atom": 0.33, "mean_states_per_eV_per_atom_in_ranges_from_the_fermi_level": {"−1.5 to 0 eV": 0.61, "−0.3 to 0 eV": 0.35, "0 to 0.3 eV": 0.46, "0 to 1.5 eV": 0.67}, "shares_at_the_fermi_level_percent": {"Rh 4d": 50, "U 5f": 19, "Si 3p": 14, "U 6d": 8, "the rest": 9}, "states_at_the_fermi_level_per_eV_per_atom_of_its_element": {"U 6d": 0.29, "U 5f": 0.68, "Rh 4d": 0.3, "Si 3p": 0.13}}, "structure": {"cell": {"a": 6.995, "c": 3.754}, "sites": [["U", "1a", 0, 0, 0], ["Rh", "3j", 0.5326, 0.4674, 0], ["Rh", "3k", 0.1973, 0.8027, 0.5], ["Si", "1c", "1/3", "2/3", 0], ["Si", "3k", 0.7982, 0.2018, 0.5]], "relaxed_in": "r²SCAN", "starting_structure": "a calculated one from the Alexandria database"}, "ground_state": {"method": "r²SCAN", "program": "our DFT code", "energy_above_hull_meV_per_atom": 0, "magnetic_order": "ferromagnetic"}, "notes_on_the_results": {"notes": ["Within 1.5 eV of the Fermi level the density of states, per eV and atom and averaged over about 0.1 eV, is highest (1.43) at the upper end of that range. Within 1.5 eV of the Fermi level it is lowest (0.32) at −0.05 eV.", "The remaining notes are on the crystal's structure and ground state.", "The ground state's moments on uranium are the spins alone, without the orbital moments that spin–orbit coupling brings. The real moments on uranium, and their order, may be quite different, and in many such metals they vanish."]}, "run_times": {"this_property": ["Our DFT code, r²SCAN single point with density of states (11 atoms, 360 k-points, 2,178-point k-mesh for the density of states, spin-polarised): 68 s on 16 vCPUs (Intel Xeon)."]}}